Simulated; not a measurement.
{"formula": "MgZrO3", "space_group": "R3c", "property": "Seebeck coefficient against doping and temperature", "of": {"carriers": "holes"}, "method": {"name": "Boltzmann equation at a constant relaxation time, on HSE06's bands with spin–orbit coupling, as our own script fitted them to its levels and r²SCAN's", "program": "The DFT code and BoltzTraP2 26.3.1", "known_error": "In our only tests with gaps over 1 eV in r²SCAN, on three oxides and TiCoSb, whose gaps reach 2.2 eV, it fell short of all 14 measured coefficients, typically by a third."}, "notes": ["BoltzTraP2 interpolated the bands from 229 k-points that symmetry leaves distinct, and misses further points near the edges by about 1 meV.", "Each mass is that of one parabolic band with as many holes and the same conductivity or Seebeck coefficient.", "The values without an axis are for grains of all orientations side by side.", "While one sign of carrier conducts, the coefficient depends on how the relaxation time changes with energy, and not on its length. The second set of values has scattering in proportion to the density of states, which in doped crystals missed measurements by more, nearly always falling short, and sometimes had the wrong sign.", "Doping only moves the Fermi level in the static crystal's bands, which is crude at 10²¹ per cm³. Phonon drag and polarons are left out, and whether the crystal can be so doped or so heated isn't calculated.", "The remaining notes are on the crystal's structure and ground state.", "The gap in r²SCAN is typically 20 to 30% too narrow, by our tests."], "caution": "Some of these results are doubtful; see the notes after them.", "values": {"net_doping_per_cm3": [1e+18, 1e+19, 1e+20, 1e+21], "seebeck_coefficient_microvolt_per_K": {"300 K": [848, 649, 451, 254], "600 K": [895, 696, 498, 299], "900 K": [920, 721, 523, 324]}, "seebeck_coefficient_with_scattering_by_density_of_states_microvolt_per_K": {"300 K": [812, 614, 416, 226], "600 K": [884, 686, 488, 290], "900 K": [920, 722, 523, 325]}, "seebeck_coefficient_by_axis_microvolt_per_K": {"a": {"300 K": [844, 646, 447, 250], "600 K": [897, 699, 500, 302], "900 K": [924, 726, 527, 328]}, "c": {"300 K": [852, 654, 456, 257], "600 K": [892, 694, 495, 296], "900 K": [914, 716, 518, 318]}}, "conductivity_over_relaxation_time_1e18_per_ohm_m_s": {"300 K": [0.0058, 0.058, 0.58, 5.7], "600 K": [0.0044, 0.044, 0.44, 4.3], "900 K": [0.0035, 0.035, 0.35, 3.4]}, "conductivity_over_relaxation_time_by_axis_1e18_per_ohm_m_s": {"a": {"300 K": [0.0049, 0.049, 0.48, 4.7], "600 K": [0.0037, 0.037, 0.37, 3.6], "900 K": [0.003, 0.03, 0.3, 2.9]}, "c": {"300 K": [0.0077, 0.077, 0.77, 7.6], "600 K": [0.0059, 0.059, 0.58, 5.7], "900 K": [0.0046, 0.046, 0.46, 4.5]}}, "fermi_level_below_the_valence_band_top_eV": {"300 K": [-0.2, -0.14, -0.08, -0.01], "600 K": [-0.44, -0.32, -0.2, -0.08], "900 K": [-0.7, -0.53, -0.35, -0.17]}, "conductivity_mass_in_electron_masses": {"300 K": [4.9, 4.9, 4.9, 5.0], "600 K": [6.4, 6.4, 6.4, 6.6], "900 K": [8.0, 8.0, 8.1, 8.2]}, "seebeck_mass_in_electron_masses": {"300 K": [16, 16, 15, 15], "600 K": [11, 11, 11, 11], "900 K": [9.0, 9.0, 9.0, 8.9]}, "highest_power_factor_over_relaxation_time_1e10_W_per_m_K2_s": {"300 K": 36, "600 K": 38, "900 K": 36}, "doping_at_that_power_factor_per_cm3": {"300 K": 1e+21, "600 K": 1e+21, "900 K": 1e+21}, "seebeck_coefficient_at_that_power_factor_microvolt_per_K": {"300 K": 254, "600 K": 299, "900 K": 324}, "gap_of_these_bands_eV": 6.44}, "structure": {"cell": {"a": 5.288, "c": 14.237}, "sites": [["Mg", "6a", 0, 0, 0], ["Zr", "6a", 0, 0, 0.2119], ["O", "18b", 0.0326, 0.3642, 0.2724]], "relaxed_in": "r²SCAN", "starting_structure": "a calculated one from the Alexandria database"}, "ground_state": {"method": "r²SCAN", "program": "dft", "energy_above_hull_meV_per_atom": 48, "magnetic_order": "none"}, "notes_on_the_results": {"notes": ["The bands are r²SCAN's, corrected by a fit to HSE06's own levels at 46 k-points. Near the edges the fit misses a point that is left out of it by about 2 meV, on average.", "The bands have a gap of 6.44 eV, against a gap of 5.30 eV in r²SCAN with spin–orbit coupling.", "Within 0.3 eV of their top, the valence bands have maxima at a point near k = (0.05, 0, 0.51) (2 valleys, in one spin–orbit branch), at a point near k = (0, 0.05, 0.49) (2 valleys, in one spin–orbit branch), at a point near k = (0.3, 0.3, 0) (2 valleys, in one spin–orbit branch), at the zone-boundary point k = (0.5, 0, 0.5) (one valley, in one spin–orbit branch, 0.02 eV lower) and further off at other points. Here k is in the reciprocal axes of the conventional cell. Valleys with a barrier of under 15 meV between them count as one. Where the coupling parts the spins, a valley that is named for a point may lie beside it.", "The highest power factor is sought among the dopings of 10¹⁷ to 10²¹ per cm³ that give the coefficient the carriers' own sign, and leave the Fermi level within 0.5 eV of the gap. At 300, 600 and 900 K it is still rising at one of those limits.", "The remaining notes are on the crystal's structure and ground state.", "Learned potentials relaxed some other structures of this formula and put them higher, and DFT didn't calculate them, so one may still be lower."]}, "run_times": {"this_property": ["r²SCAN+SOC single point with band energies, 4 runs (10 atoms, 108 k-points): from 9 s (bands at 44 k-points) to 19 s (bands at 36 k-points) on 16 vCPUs, summing to 58 s.", "r²SCAN+SOC single point with band energies, 2 runs (10 atoms, 108 k-points): 35 s (bands at 10 k-points) and 36 s (bands at 5 k-points) on 4 vCPUs.", "Gaussian-process model of a hybrid's correction to the bands, 3 runs: 2 to 4 s each on 4 vCPUs (Intel Xeon), summing to 8 s.", "HSE06+SOC single point with band energies, 2 runs (10 atoms, 50 k-points, light settings): 55 s (bands at 16 k-points) and 78 s (bands at 20 k-points) on 16 vCPUs (AMD EPYC).", "BoltzTraP2, band interpolation and Boltzmann transport (10 atoms, 26 bands, 229 irreducible k-points): 19 s on 4 vCPUs (Intel Xeon).", "BoltzTraP2, band interpolation and search for valleys (10 atoms, 26 bands, 229 irreducible k-points): 5 s on 4 vCPUs (Intel Xeon).", "Together these used 58 vCPU-minutes."]}}